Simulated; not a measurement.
{"formula": "LuAlO3", "space_group": "Imma", "property": "infrared spectrum", "method": {"name": "r²SCAN, from the harmonic vibrations at Γ and the Born charges", "program": "dft", "known_error": "In our tests of r²SCAN on 200 measured infrared and Raman lines of 41 crystals, half of the frequencies were within 1.6% and nine in ten within 7%, soft ones worst, but no intensity was compared with a measurement."}, "notes": ["By symmetry, the optical modes are 3Ag + 2B1g + 3B2g + 4B3g, seen in Raman spectra alone; 5B1u + 4B2u + 4B3u, seen in infrared spectra alone; and 2Au, seen in neither.", "Only a few kinds of bond are examined in naming a mode's motion, so it may also stretch others.", "The lines are at their harmonic, transverse frequencies. Stability away from Γ wasn't calculated. Intensities are areas, averaged over directions and for a mole of the formula as it's written. A relative one has the largest as 100, and is null where symmetry forbids the line. Brackets give the direction of the field that is absorbed. Only the main shares of the kinetic energy are given.", "The remaining notes are on the crystal's structure and ground state.", "The gap in r²SCAN is typically 20 to 30% too narrow, by our tests."], "caution": "Some of these results are doubtful; see the notes after them.", "structure": {"cell": {"a": 5.167, "b": 7.413, "c": 5.179}, "sites": [["Lu", "4e", 0, 0.25, 0.48], ["Al", "4a", 0, 0, 0], ["O", "4e", 0, 0.25, 0.8997], ["O", "8g", 0.25, 0.0557, 0.25]], "relaxed_in": "r²SCAN", "starting_structure": "a guess, made by putting other elements into another crystal's structure, and relaxing or resizing it with learned potentials"}, "values": {"infrared_active_lines": 13, "strongest_line_cm-1": 402, "its_intensity_km_per_mol": 815, "total_intensity_km_per_mol": 4020, "highest_polar_longitudinal_frequency_cm-1": 810, "lines": [{"frequency_cm-1": 85, "symmetry": "B3u (∥ a)", "relative_intensity": 44, "raman_active": false, "kinetic_energy": "O 66%, Lu 23%"}, {"frequency_cm-1": 93, "symmetry": "B2g", "relative_intensity": null, "raman_active": true, "kinetic_energy": "Lu 89%"}, {"frequency_cm-1": 139, "symmetry": "B3g", "relative_intensity": null, "raman_active": true, "kinetic_energy": "Lu 100%"}, {"frequency_cm-1": 152, "symmetry": "B1g", "relative_intensity": null, "raman_active": true, "kinetic_energy": "O 100%"}, {"frequency_cm-1": 161, "symmetry": "Ag", "relative_intensity": null, "raman_active": true, "kinetic_energy": "Lu 99%"}, {"frequency_cm-1": 220, "symmetry": "B2u (∥ b)", "relative_intensity": 34, "raman_active": false, "kinetic_energy": "O 48%, Lu 30%, Al 22%"}, {"frequency_cm-1": 250, "symmetry": "B1u (∥ c)", "relative_intensity": 33, "raman_active": false, "kinetic_energy": "O 43%, Lu 30%, Al 28%"}, {"frequency_cm-1": 251, "symmetry": "B2g", "relative_intensity": null, "raman_active": true, "kinetic_energy": "O 90%"}, {"frequency_cm-1": 305, "symmetry": "B3u (∥ a)", "relative_intensity": 4, "raman_active": false, "kinetic_energy": "O 83%"}, {"frequency_cm-1": 384, "symmetry": "Au", "relative_intensity": null, "raman_active": false, "kinetic_energy": "O 99%"}, {"frequency_cm-1": 402, "symmetry": "B2u (∥ b)", "relative_intensity": 100, "raman_active": false, "kinetic_energy": "Al 69%, O 31%", "motion": "stretches Al–O"}, {"frequency_cm-1": 406, "symmetry": "Ag", "relative_intensity": null, "raman_active": true, "kinetic_energy": "O 99%"}, {"frequency_cm-1": 445, "symmetry": "B3u (∥ a)", "relative_intensity": 83, "raman_active": false, "kinetic_energy": "Al 55%, O 45%"}, {"frequency_cm-1": 454, "symmetry": "B1u (∥ c)", "relative_intensity": 1, "raman_active": false, "kinetic_energy": "Al 82%, O 17%", "motion": "stretches Al–O"}, {"frequency_cm-1": 469, "symmetry": "B3g", "relative_intensity": null, "raman_active": true, "kinetic_energy": "O 100%", "motion": "stretches Al–O"}, {"frequency_cm-1": 473, "symmetry": "B1u (∥ c)", "relative_intensity": 92, "raman_active": false, "kinetic_energy": "Al 53%, O 47%"}, {"frequency_cm-1": 499, "symmetry": "B2g", "relative_intensity": null, "raman_active": true, "kinetic_energy": "O 100%"}, {"frequency_cm-1": 515, "symmetry": "B1u (∥ c)", "relative_intensity": 36, "raman_active": false, "kinetic_energy": "O 81%, Al 18%"}, {"frequency_cm-1": 525, "symmetry": "Au", "relative_intensity": null, "raman_active": false, "kinetic_energy": "Al 99%", "motion": "stretches Al–O"}, {"frequency_cm-1": 526, "symmetry": "B1g", "relative_intensity": null, "raman_active": true, "kinetic_energy": "O 100%", "motion": "stretches Al–O"}, {"frequency_cm-1": 530, "symmetry": "B2u (∥ b)", "relative_intensity": 16, "raman_active": false, "kinetic_energy": "Al 94%", "motion": "stretches Al–O"}, {"frequency_cm-1": 544, "symmetry": "B3g", "relative_intensity": null, "raman_active": true, "kinetic_energy": "O 100%"}, {"frequency_cm-1": 575, "symmetry": "Ag", "relative_intensity": null, "raman_active": true, "kinetic_energy": "O 100%"}, {"frequency_cm-1": 621, "symmetry": "B2u (∥ b)", "relative_intensity": 7, "raman_active": false, "kinetic_energy": "O 96%", "motion": "stretches Al–O"}, {"frequency_cm-1": 673, "symmetry": "B3u (∥ a)", "relative_intensity": 31, "raman_active": false, "kinetic_energy": "O 86%", "motion": "stretches Al–O"}, {"frequency_cm-1": 741, "symmetry": "B1u (∥ c)", "relative_intensity": 13, "raman_active": false, "kinetic_energy": "O 92%", "motion": "stretches Al–O"}, {"frequency_cm-1": 776, "symmetry": "B3g", "relative_intensity": null, "raman_active": true, "kinetic_energy": "O 100%", "motion": "stretches Al–O"}]}, "ground_state": {"method": "r²SCAN", "program": "dft", "energy_above_hull_meV_per_atom": 57, "magnetic_order": "none"}, "notes_on_the_results": {"notes": ["The second strongest line, at 473 cm⁻¹, is 92% as strong as the strongest, so a small error could make them change places.", "The Born charges, as means over directions and each element's atoms, are 3.84 for Lu, 2.96 for Al and −2.26 for O.", "The remaining notes are on the crystal's structure and ground state.", "Another structure of this formula, one from the Materials Project in space group Pnma, lies 50 meV per atom below the crystal."]}, "run_times": {"this_property": ["r²SCAN DFPT Γ-point phonons, permittivity and Born charges with their ground state (10 atoms, 5×5×5 k-mesh, further k-points of its own for the field's response): 20 s on 16 vCPUs (Intel Xeon)."]}}